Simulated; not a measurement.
{"material": "amorphous Hf₄₀Y₂₃Al₂₁Zr₁₆ oxynitride with 7% N", "nominal_atomic_percent": {"Al": 7.72, "Hf": 14.71, "N": 4.43, "O": 58.81, "Y": 8.46, "Zr": 5.88}, "how_its_cells_were_made": "The learned potential PET-MAD-S 1.6 cooled 6 melts of about 102 atoms (starting temperature 4300 to 4500 K) at 96 to 99 K/ps, with its pressure corrected to DFT's, to 45% of their starting temperature, and then to 300 K in a few ps. VASP, in r²SCAN+rVV10 without spin, then relaxed each glass's atoms and volume at 0 K. Springs kept the hot anions from pairing. So fast a quench leaves more disorder than a real glass has, and the composition may really crystallise or unmix.", "cell": "Number 2 of 6. One cell's values scatter about the glass's.", "atoms_in_the_cell": {"Al": 8, "Hf": 15, "N": 5, "O": 60, "Y": 9, "Zr": 6}, "structure": {"method": "A learned potential's quench, last relaxed in r²SCAN+rVV10 by our DFT code.", "cubic_cell_side_angstrom": 10.875, "positions_angstrom": {"Al": [[2.07, 5.44, 2.21], [3.11, 4.06, 6.8], [0.05, 7.91, 2.97], [6.66, 0.9, 7.25], [8.52, 2.97, 6.87], [0.32, 10.47, 10.11], [5.72, 2.74, 5.71], [3.87, 10.68, 6.23]], "Hf": [[3.37, 7.27, 7.14], [1.45, 0.18, 3.49], [6.1, 10.1, 3.01], [0.7, 8.82, 6.13], [4.37, 5.22, 4.18], [9.03, 10.06, 7.48], [7.54, 7.11, 2.42], [10.09, 4.88, 1.94], [0.45, 4.63, 8.25], [3.28, 8.39, 4.15], [1.25, 7.64, 10.68], [3.68, 10.7, 0.9], [5.21, 2.47, 9.36], [9.04, 10.18, 1.6], [6.68, 10.14, 10.24]], "N": [[4.75, 9.54, 10.47], [1.98, 9.92, 10.67], [4.56, 7.07, 5.38], [2.23, 10.29, 5.29], [4.48, 9.13, 7.22]], "O": [[7.33, 7.22, 6.7], [7.25, 10.25, 6.47], [2.56, 1.08, 2.15], [3.06, 7.57, 9.65], [8.22, 0.42, 0.04], [6.21, 6.46, 0.97], [6.31, 5.74, 3.61], [2.6, 6.21, 0.62], [3.26, 6.69, 3.03], [4.76, 6.27, 8.28], [1.0, 4.14, 1.41], [1.5, 3.21, 6.98], [7.68, 5.65, 9.22], [10.49, 7.9, 4.66], [6.87, 8.39, 3.89], [5.13, 4.13, 10.67], [3.95, 3.43, 8.27], [5.41, 0.67, 1.78], [0.9, 1.83, 4.48], [7.13, 2.8, 10.07], [10.78, 1.2, 10.75], [2.04, 7.51, 5.49], [7.07, 3.73, 1.92], [9.88, 8.2, 7.32], [8.82, 5.86, 3.45], [10.3, 9.03, 10.73], [4.84, 9.92, 4.66], [7.88, 9.14, 9.05], [8.73, 6.16, 0.84], [8.03, 4.58, 5.97], [9.29, 8.39, 2.4], [5.5, 3.25, 3.99], [9.31, 3.7, 0.35], [1.48, 8.98, 3.0], [5.1, 1.17, 6.23], [10.48, 0.17, 2.67], [7.06, 9.16, 1.28], [9.52, 3.39, 3.38], [3.86, 1.71, 10.75], [0.7, 5.27, 3.52], [3.51, 4.3, 2.44], [5.93, 0.59, 8.87], [10.74, 10.78, 8.43], [2.34, 5.5, 7.65], [1.78, 8.62, 7.82], [7.49, 2.25, 5.23], [9.57, 3.51, 8.4], [7.89, 0.13, 3.07], [10.22, 10.53, 5.84], [2.91, 0.47, 7.74], [1.57, 3.8, 9.66], [0.19, 6.41, 9.46], [8.4, 1.21, 7.87], [6.57, 2.86, 7.45], [0.44, 6.82, 1.6], [4.85, 4.3, 6.1], [2.63, 4.36, 5.08], [10.02, 2.53, 6.03], [4.21, 9.19, 2.28], [10.73, 5.25, 6.38]], "Y": [[6.43, 5.35, 7.42], [3.39, 5.19, 9.64], [1.63, 2.42, 0.42], [5.01, 2.88, 1.83], [9.37, 1.27, 4.34], [9.16, 6.56, 5.67], [0.97, 1.1, 6.77], [4.4, 7.55, 0.78], [9.02, 7.3, 9.58]], "Zr": [[9.05, 2.18, 9.94], [0.6, 3.89, 5.0], [7.26, 4.73, 0.12], [6.03, 8.49, 5.9], [3.28, 9.69, 8.89], [7.56, 4.07, 3.87]]}}, "density": {"method": "The volume that VASP's r²SCAN+rVV10 gave after the learned potential's quench.", "known_error": "It was 4% from the measured density (root mean square) in 45 oxide glasses and dense films.", "g_per_cm3": 6.8}, "thermal_conductivity": {"method": "Calculated by the harmonic theory of Allen and Feldman, in r²SCAN+rVV10 without spin, by our plane-wave PAW DFT code. That relaxed the cell's atoms again at its volume, to 0.003 eV/Å, and found its force constants by perturbation theory, at 500 eV and Γ. They were interpolated to 4×4×4 wavevectors, with the long-ranged forces of the Born charges. A mode's diffusivity sums its couplings to the others by the heat flux, and we gave that sum's delta function a Gaussian's standard deviation of 1.1 meV, which is four spacings of the lower half of the modes. The modes have Bose–Einstein statistics, and the structure is frozen at every temperature. Anharmonicity, the long free paths of sound waves, any electrons' heat and a film's interfaces are left out.", "known_error": "It usually reads low, and it failed its check on films. For about 55 bulk oxide glasses at room temperature, it gave a median 0.8 of the measured value, and 0.65 to 1.1 for eight in ten. About a quarter of those were measured as diffusivities, which we multiplied by our own heat capacities. For 19 oxide and nitride films the median was 0.8 too, but that range was 0.5 to 1.6, and it predicted the changes between one laboratory's films no better than assuming none. In–Zn and In–Ga–Zn oxides read 0.45 to 0.75, and no oxide of Hf or Zr could be checked. Other temperatures are nearly unchecked, and the cold values can be much lower still, as Si₃N₄'s was at 100 K.", "at_300_k_w_per_m_k": 0.841, "along_x_y_and_z_at_300_k_w_per_m_k": [0.908, 0.813, 0.803], "by_temperature_w_per_m_k": {"100 K": 0.392, "150 K": 0.558, "200 K": 0.684, "250 K": 0.776, "300 K": 0.841, "400 K": 0.924, "500 K": 0.97, "600 K": 0.997}}, "dielectric_response": {"method": "Perturbation theory in r²SCAN+rVV10 by our DFT code, on a shifted 2×2×2 mesh, with the ions' part from the harmonic modes at Γ. One soft mode can dominate that part in a cell.", "known_error": "These weren't themselves checked against measurements. In 356 oxide cells both constants were a median 2% above those of a method in VASP, whose static constant erred by about 25% against measured oxides. That one was 1.6 to 1.8 times too high for five of nine films with much La or Zr, and only 0.4 to 0.6 of the four highest measured constants, those of Nb₂O₅, SrTa₂O₆, LaLuO₃ and a bismuth borate.", "electronic_dielectric_constant": 4.27, "static_dielectric_constant": 17.6, "mean_born_charges_e": {"Al": 3.0, "Hf": 4.84, "N": -3.01, "O": -2.43, "Y": 3.84, "Zr": 4.97}}, "run_times": ["r²SCAN+rVV10 relaxation, perturbation theory with a field and Allen–Feldman sums in our DFT code (103 atoms): 783 s on 16 vCPUs (AMD EPYC)."]}